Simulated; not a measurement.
{"property": "core-level binding energies and their shifts (XPS)", "surface": "bare Ir(111)", "species": "MgCp2 (bis(cyclopentadienyl)magnesium), adsorbed whole. Its Mg is bonded to 3 Ir of the surface; 2 of its C are each bonded to 1 Ir of the surface.", "structure_from": "r²SCAN+rVV10 in our DFT code relaxed it, after a search with a learned potential. It's the lowest structure found in which the adsorbate stays whole, but the search also met a lower product of a reaction. In that functional it lies at -2.09 eV from the clean slab and the free adsorbate.", "series": ["Core levels after adsorption of the compounds MCp2 on bare Ir(111), changing the central atom M", "Core levels after adsorption of MgCp2 on the close-packed faces of bare metals, changing the metal"], "slab": "The slab was cut from the bulk crystal, with 4 atomic layers. The lowest 2 are held at the bulk's places. Here its cell has 64 Ir, Mg, 10 C and 10 H in all, on 1.02 nm², which makes 0.98 of the added species per nm².", "definition": "A binding energy is the energy that takes one electron out of that atom's core shell, with the other electrons relaxed and the nuclei held, as in the main line of an X-ray photoelectron spectrum (XPS). It counts from the Fermi level. For a shift from a gas, the clean face's work function is added. A shift is this line less the other, so that a positive one is a higher binding energy. Its initial-state part is the change in the depth of the shell's Kohn–Sham level without a hole, and its final-state part is the rest, which is negative where the hole is better screened. Satellites, multiplets and vibrations are left out.", "method": "Plane-wave PAW DFT in VASP 6.6.1, in r²SCAN, RPBE and PBEsol, all on that one structure, with a cutoff of 450 eV, real-space projectors, Gaussian smearing of 0.15 eV, a shifted 3×3 mesh, and the Coulomb kernel cut off across the vacuum. The PAW files are Ir, Mg_GW, C and H. Each energy is the difference of two self-consistent total energies, with and without the hole (ΔSCF). The hole is spherical and has no spin, and the rest of the core is frozen. The runs have no spin. The electron goes to the Fermi level. Our own classical correction, for a charge and its mirror image with the calculated dipole, takes out the repulsion of the hole's periodic images. Charges are Bader's, from critic2, and count the hole's own. They're only a rough guide to a shift, since a hole makes its atom's basin swell, and the border between two atoms of one element moves easily. So a species' gain of Bader electrons overstates what the hole draws from the slab, most of all where its atom is bonded to the surface. A bond here is a distance within about 0.4 Å of the sum of two covalent radii.", "scale": "The calculation gives only differences, so each functional is made to match one measured line of each element, which no shift depends on: Mg 2p3/2 at 49.5 eV from the Fermi level in magnesium (as given by the X-Ray Data Booklet); C 1s at 290.84 eV in CH4 gas (as given by Wang and Chong, 2025); Ir 4f7/2 at 60.8 eV from the Fermi level in iridium (as given by the X-Ray Data Booklet).", "known_errors": "Our lab check was on faces of metals, clean and with atoms or small molecules. r²SCAN missed 19 measured shifts of the substrate's own top atoms by 0.07 eV on average, or 20% of their mean size (RPBE by 0.06 eV and PBEsol by 0.06 eV), and by 0.1 at most, and had the right sign in 15 of the 15 of 0.2 eV or more. It missed 34 binding energies by 0.20 eV on average, or 0.05% (RPBE by 0.26 eV and PBEsol by 0.27 eV), and by 0.7 at most. In a change of those from one species or surface to another it missed by 0.29 eV, or 23% of the changes' mean size. That met our own marks. It had no case like this one, with such a species on this sort of substrate, so these values' errors may be larger. The scale of Mg is set in a metallic crystal, and carries over to other materials less well. On such scales r²SCAN's binding energies of gases were off from measurements by -0.1 to +0.1 eV for Sn, -1.2 to -0.3 eV for Ti, -1.1 to -0.3 eV for Cr, +0.3 to +0.4 eV for Fe and +0.2 to +0.9 eV for Co (at most 0.3%), and no other element was tested. A distance between such a line and another element's has that error too, and shifts between like compounds should be surer. On the molecules by which we chose the PAW files, r²SCAN's shifts differed on average from those of all-electron PySCF, whose whole core relaxes, by 0.29 eV for Mg (12%; 4 molecules; 0.07 eV in the final-state part alone) and 0.05 eV for C (1%; 10 molecules; 0.03 eV in the final-state part alone). No all-electron calculation has tested the frozen core of Ir. In tests on Al, Cu or Ru, a line moved by 0.02 eV on average and 0.07 at most with the holes twice as far apart, at the same coverage (6 holes, in PBEsol); by 0.01 eV on average and 0.02 at most with a finer k-mesh (6 holes, in PBEsol); by 0.04 eV on average and 0.14 at most with a cutoff of 600 eV and exact projectors (6 holes, in r²SCAN). At the top of a tall species the holes' distance moved one by 0.11 eV. No thicker slab of a metal was tested. No shift of a surface species from a free molecule was checked against measurements, and such a one also has the error of the face's vacuum level. The lines are for this coverage, and include the field of the species in the other cells. In three PBEsol tests outside metals, a quarter of the coverage moved a line by 0.14 to 0.37 eV, or 14 to 27% of the species' change to the vacuum level. A line also depends on its structure: bonds 0.02 Å shorter moved one molecule's Hf 4f by 0.22 eV.", "doubts_on_the_structure": ["It counts as whole, but has 4 Mg–C bonds stretched by over 18%, and so has gone part of the way to a reaction."], "substrate": {"about": "Its own lines are of a hole in a supercell of 64 atoms of the bulk crystal, at the slab's calculated lattice. The scales' crystals have lattices of their own, so even a pure metal's line can differ a little from the one that sets its scale.", "binding_energy_eV": {"Ir 4f7/2": {"r²SCAN": 60.81, "RPBE": 60.81, "PBEsol": 60.81}}, "clean_face's_work_function_eV": {"r²SCAN": 5.56, "RPBE": 5.35, "PBEsol": 5.64}, "work_function_with_the_species_in_r²SCAN_eV": 3.91}, "lines": [{"line": "Mg 2p3/2", "atom": "Mg1", "which_is": "Mg in MgCp2, bonded to 4 C, and to 3 Ir of the surface", "atoms_like_it_with_itself": 1, "bond_lengths_ang": {"C": [2.43, 2.44, 2.54, 2.56], "surface Ir": [2.7, 2.71, 3.21]}, "height_over_the_clean_face's_outermost_heavy_atom_ang": 2.3, "binding_energy_eV": {"r²SCAN": 50.42, "RPBE": 50.37, "PBEsol": 50.22}, "shifts": [{"from": "free MgCp2's Mg bonded to 10 C", "eV": {"r²SCAN": -0.68, "RPBE": -0.8, "PBEsol": -0.63}, "initial-state_part_in_r²SCAN_eV": 1.88, "final-state_part_in_r²SCAN_eV": -2.56}], "in_r²SCAN": {"bader_charge_without_and_with_the_hole_e": [1.61, 1.65], "species'_gain_of_bader_electrons_with_the_hole": 0.94, "correction_for_the_hole's_images_already_included_eV": -0.01}}, {"line": "C 1s", "atom": "C2", "which_is": "C in MgCp2, bonded to H and 2 C, and to Ir of the surface", "atoms_like_it_with_itself": 2, "bond_lengths_ang": {"H": [1.1], "C": [1.47, 1.47], "surface Ir": [2.19]}, "height_over_the_clean_face's_outermost_heavy_atom_ang": 2.3, "binding_energy_eV": {"r²SCAN": 283.94, "RPBE": 284.0, "PBEsol": 284.07}, "shifts": [{"from": "free MgCp2's C bonded to H, 2 C and Mg", "eV": {"r²SCAN": -0.47, "RPBE": -0.54, "PBEsol": -0.37}, "initial-state_part_in_r²SCAN_eV": 2.04, "final-state_part_in_r²SCAN_eV": -2.51}], "in_r²SCAN": {"bader_charge_without_and_with_the_hole_e": [-0.18, -1.15], "species'_gain_of_bader_electrons_with_the_hole": 0.71, "correction_for_the_hole's_images_already_included_eV": -0.02}}, {"line": "C 1s", "atom": "C3", "which_is": "C in MgCp2, bonded to H, 2 C and Mg", "atoms_like_it_with_itself": 4, "bond_lengths_ang": {"H": [1.08], "C": [1.37, 1.46], "Mg": [2.54]}, "height_over_the_clean_face's_outermost_heavy_atom_ang": 4.1, "doubt": "The hole draws much of an electron from the slab, although it lies over 4 Å above the surface. That state may be weak in a spectrum, whose main line would then lie higher.", "binding_energy_eV": {"r²SCAN": 284.25, "RPBE": 284.23, "PBEsol": 284.29}, "shifts": [{"from": "free MgCp2's C bonded to H, 2 C and Mg", "eV": {"r²SCAN": -0.16, "RPBE": -0.31, "PBEsol": -0.14}, "initial-state_part_in_r²SCAN_eV": 2.02, "final-state_part_in_r²SCAN_eV": -2.18}], "in_r²SCAN": {"bader_charge_without_and_with_the_hole_e": [-0.17, -1.29], "species'_gain_of_bader_electrons_with_the_hole": 0.7, "range_of_the_like_atoms'_initial-state_shifts_from_this_one_eV": [-0.01, 0.11], "correction_for_the_hole's_images_already_included_eV": -0.04}}, {"line": "C 1s", "atom": "C4", "which_is": "C in MgCp2, bonded to H and 2 C", "atoms_like_it_with_itself": 4, "bond_lengths_ang": {"H": [1.08], "C": [1.37, 1.47]}, "height_over_the_clean_face's_outermost_heavy_atom_ang": 3.0, "binding_energy_eV": {"r²SCAN": 283.82, "RPBE": 283.81, "PBEsol": 283.89}, "shifts": [{"from": "free MgCp2's C bonded to H, 2 C and Mg", "eV": {"r²SCAN": -0.58, "RPBE": -0.73, "PBEsol": -0.55}, "initial-state_part_in_r²SCAN_eV": 1.98, "final-state_part_in_r²SCAN_eV": -2.56}], "in_r²SCAN": {"bader_charge_without_and_with_the_hole_e": [-0.12, -1.26], "species'_gain_of_bader_electrons_with_the_hole": 0.71, "range_of_the_like_atoms'_initial-state_shifts_from_this_one_eV": [0.0, 0.07], "correction_for_the_hole's_images_already_included_eV": -0.01}}, {"line": "Ir 4f7/2", "atom": "Ir5", "which_is": "surface Ir bonded to 9 Ir, and to C and Mg of the species", "atoms_like_it_with_itself": 1, "bond_lengths_ang": {"Ir": "2.73 to 2.78", "species C": [2.2], "species Mg": [3.21]}, "height_over_the_clean_face's_outermost_heavy_atom_ang": 0.1, "binding_energy_eV": {"r²SCAN": 60.53, "RPBE": 60.53, "PBEsol": 60.54}, "shifts": [{"from": "the substrate's own line", "eV": {"r²SCAN": -0.28, "RPBE": -0.27, "PBEsol": -0.27}, "initial-state_part_in_r²SCAN_eV": -0.38, "final-state_part_in_r²SCAN_eV": 0.1}], "in_r²SCAN": {"bader_charge_without_and_with_the_hole_e": [0.01, -0.15], "correction_for_the_hole's_images_already_included_eV": 0.0}}, {"line": "Ir 4f7/2", "atom": "Ir6", "which_is": "surface Ir bonded to 9 Ir, and to C of the species", "atoms_like_it_with_itself": 1, "bond_lengths_ang": {"Ir": "2.73 to 2.78", "species C": [2.19]}, "height_over_the_clean_face's_outermost_heavy_atom_ang": 0.2, "binding_energy_eV": {"r²SCAN": 60.51, "RPBE": 60.52, "PBEsol": 60.52}, "shifts": [{"from": "the substrate's own line", "eV": {"r²SCAN": -0.3, "RPBE": -0.29, "PBEsol": -0.29}, "initial-state_part_in_r²SCAN_eV": -0.4, "final-state_part_in_r²SCAN_eV": 0.1}], "in_r²SCAN": {"bader_charge_without_and_with_the_hole_e": [0.01, -0.14], "correction_for_the_hole's_images_already_included_eV": 0.0}}, {"line": "Ir 4f7/2", "atom": "Ir7", "which_is": "surface Ir bonded to 9 Ir, and to Mg of the species", "atoms_like_it_with_itself": 2, "bond_lengths_ang": {"Ir": "2.67 to 2.79", "species Mg": [2.7]}, "height_over_the_clean_face's_outermost_heavy_atom_ang": 0.0, "binding_energy_eV": {"r²SCAN": 60.26, "RPBE": 60.27, "PBEsol": 60.28}, "shifts": [{"from": "the substrate's own line", "eV": {"r²SCAN": -0.55, "RPBE": -0.54, "PBEsol": -0.53}, "initial-state_part_in_r²SCAN_eV": -0.59, "final-state_part_in_r²SCAN_eV": 0.04}], "in_r²SCAN": {"bader_charge_without_and_with_the_hole_e": [-0.36, -0.48], "correction_for_the_hole's_images_already_included_eV": 0.0}}], "agreement_of_the_functionals": {"shifts_whose_sign_they_agree_on": 7, "shifts_whose_sign_they_disagree_on": 0, "their_mean_span": "0.10 eV, or 24% of the shifts' mean size"}, "clean_face's_top_atoms'_binding_energies_in_r²SCAN_eV": ["Ir bonded to 9 Ir, 0.0 Å deep: 60.34", "Ir bonded to 12 Ir, 2.2 Å deep: 60.96"], "structure": {"about": "In Å, with z along the outward normal. The atoms with lines are numbered, and the rest of the species and the slab's nearest atoms follow.", "cell_ang": [[10.844, 0.0, 0.0], [-5.422, 9.391, 0.0], [0.0, 0.0, 22.0]], "atoms": ["Mg1 0.00 0.00 0.00", "C2 2.48 -1.40 -0.03", "C3 1.86 -0.04 1.73", "C4 -2.73 0.13 0.64", "Ir5 -2.03 1.18 -2.19", "Ir6 2.08 -1.19 -2.18", "Ir7 -0.67 -1.21 -2.32", "C -1.90 0.01 1.72", "C -2.48 1.40 -0.05", "C -1.43 2.05 0.76", "C -1.10 1.22 1.80", "H -1.88 -0.81 2.42", "H -3.49 -0.58 0.33", "H -3.37 2.03 -0.17", "H -1.04 3.04 0.56", "H -0.40 1.45 2.59", "C 2.71 -0.13 0.66", "C 1.06 -1.26 1.79", "C 1.43 -2.07 0.75", "H 3.39 -2.02 -0.14", "H 3.46 0.59 0.37", "H 1.81 0.78 2.43", "H 0.35 -1.50 2.57", "H 1.06 -3.07 0.54", "Ir -3.37 3.55 -2.35", "Ir -1.99 -0.38 -4.48", "Ir 0.72 -0.40 -4.47", "Ir -0.64 -2.74 -4.52", "Ir -2.01 -3.53 -2.34", "Ir 0.69 -3.54 -2.35", "Ir 3.43 -3.55 -2.36", "Ir -3.37 -1.20 -2.35", "Ir 0.72 1.20 -2.32", "Ir -0.64 3.53 -2.35", "Ir 4.80 -1.19 -2.36", "Ir -4.76 1.16 -2.36", "Ir 3.41 1.19 -2.35", "Ir -3.35 1.94 -4.49", "Ir -0.66 1.93 -4.48", "Ir 2.06 -2.73 -4.49", "Ir 3.40 -0.41 -4.49"]}, "run_times": ["the ground state of a slab in VASP, in PBEsol and then RPBE and then r²SCAN (85 atoms): 2,257 s on 16 vCPUs (AMD EPYC).", "a core hole of a slab in VASP, in PBEsol and then RPBE and then r²SCAN, 7 runs (85 atoms): 1,932 to 4,094 s each on 16 vCPUs (AMD EPYC, Intel Xeon)."]}